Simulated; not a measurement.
{"material": "amorphous SiO₂/largely crystalline HfO₂ with an oxide layer of 75% Tb and 25% Ca", "family": "dipole layers between amorphous silica and largely crystalline hafnia", "design": {"dopant": "Tb", "codopant": "Ca", "share": 25}, "added_cations_1e14_per_cm2": {"Ca": 1.81, "Tb": 5.44}, "method": "Learned potentials made this structure. NEP89 quenched the two films, and PET-MAD relaxed them, and then, with every mass set to 25 u, melted the middle of the stack at 5000 K, held it at 3200 K for 4.5 ps, cooled it to 1400 K in 9 ps and then to 100 K, and relaxed it. r²SCAN in our DFT code at 500 eV (PAW, Γ point, dipole correction) then relaxed it for up to 12 steps, towards 0.12 eV/Å. Atoms tagged 0 stayed where the potentials put them, and those tagged 2 moved as one body. The undoped stacks' and crystalline oxides' values were calculated beforehand in our DFT code, with the same PAW files. A threshold shift is the vacuum step of a blank, which is the same stack with a layer of HfO₂, less this stack's. The learned potential is poor for open 4f shells, so it melted Y in place of Tb, and only the DFT relaxation tells the two apart. There Tb is trivalent, with its 4f electrons held in the core, so their levels are left out of the gap.", "check_against_measurements": "This method missed its check: for six elements, differences between mean shifts were 0.32 V off, where 0.25 was allowed and predicting no change gives 0.44. That supports a large change's direction, and not its size. The other quantities are unchecked. No measured shift was compared for Ca. No measured shift was compared for Tb.", "limits": "There is no silicon channel, gate metal or fixed charge, and the layer was put at the interface by hand. The potentials have no explicit long-range electrostatics. PET-MAD's energies favour large dipoles more than r²SCAN's do, so it probably exaggerates differences between layers. The slab's free faces can set its gap. The melt's height is fixed by an assumed volume for each oxide, which the added thickness mostly repeats.", "note": "This is one small glass. Its step scatters from glass to glass by 0.6 to 1.2 V, depending on the layer, so only the mean of many is a prediction. A state's shares are as our DFT code divides it among the atoms, and another division would give other shares.", "caution": "Some of these results are doubtful; see the notes after them.", "zero_of_the_shifts": "The blank only adds HfO₂ to HfO₂, which should shift nothing, yet its vacuum step lies 0.26 ± 0.05 V from that of the stack with no layer, for an unknown cause. So the zero of these shifts is unsure by about that much, and those from the blank were mostly more negative than the measured ones.", "threshold_shift_of_all_cells_V": {"mean": -0.544, "standard_error": 0.074, "cells": 127, "mean_from_the_stack_with_no_layer": -0.282}, "r2SCAN": {"vacuum_step_hafnia_less_silica_eV": -0.802, "slab_gap_eV": 4.163, "highest_filled_state_shares": {"O": 0.96, "Si": 0.0, "Hf": 0.04, "Ca": 0.0, "Tb": 0.0}, "lowest_empty_state_shares": {"O": 0.53, "Si": 0.01, "Hf": 0.42, "Ca": 0.01, "Tb": 0.04}, "threshold_shift_V": -0.343, "largest_force_left_eV_per_angstrom": 0.088, "dopants": {"Ca": {"effective_coordination_number": 4.49, "oxygen_bond_angstrom": 2.341, "share_of_its_oxygens_on_Si": 0.75, "share_of_its_oxygens_on_Hf": 0.12}, "Tb": {"effective_coordination_number": 6.09, "oxygen_bond_angstrom": 2.332, "share_of_its_oxygens_on_Si": 0.57, "share_of_its_oxygens_on_Hf": 0.61}}, "Si_O_Si_bridges": 40, "oxygens_on_one_Si": 16, "O_O_bonds": 0}, "structure_from_the_learned_potentials": {"cell_angstrom": [10.5, 10.5, 29.0], "elements": "O O O O O O O O O Si O O Si Si O Si Si Si O O O O O O O Si O O O O O Si O O O O O O O O O O Si Si Si O Si O O O Si O O O Si Si O O Si Si Si O Si O Si Si O O Si O Si Si O Hf O O Hf Hf Hf O O Hf Hf O O O O Hf O O O O Hf Hf Hf Hf Hf O O O O Hf Hf O O O Hf O Hf O O O Hf Hf O O Hf O O Hf O Hf O O O Hf Hf O O O O O O Hf O O O O O O O O O O Ca O Ca O O Tb O O Tb O O O Tb O O Tb O Tb Tb", "tags": "0110111011010100010100100010011100100001110011011111110100010000010011112111221212211112112211111122211222221222112122222212122111112212221211111111111111111111111", "positions_angstrom": [[2.528, 2.356, 7.716], [1.216, 9.726, 9.574], [9.357, 0.629, 10.223], [9.384, 2.866, 5.444], [7.362, 1.424, 16.319], [10.191, 5.194, 12.032], [5.427, 4.218, 17.608], [5.701, 1.542, 8.102], [4.112, 2.445, 10.188], [2.398, 8.6, 9.494], [9.777, 0.232, 5.713], [1.64, 10.388, 16.873], [1.121, 2.605, 8.49], [8.2, 1.474, 10.95], [4.651, 5.591, 5.174], [5.046, 5.304, 8.328], [5.757, 1.38, 6.489], [10.047, 9.714, 9.7], [10.267, 6.33, 7.529], [8.904, 2.901, 11.392], [6.161, 8.542, 7.831], [0.676, 4.146, 8.334], [3.866, 9.865, 12.475], [8.3, 8.687, 6.162], [2.06, 7.514, 8.314], [2.782, 2.344, 6.098], [1.917, 8.363, 13.362], [6.246, 7.569, 5.388], [6.214, 5.723, 7.296], [7.626, 0.663, 12.233], [3.887, 9.149, 9.082], [8.856, 4.52, 11.298], [2.756, 3.814, 5.41], [6.211, 10.37, 6.014], [6.825, 1.979, 10.241], [10.495, 1.789, 7.649], [9.468, 9.701, 8.168], [2.093, 6.323, 6.005], [4.251, 1.66, 5.876], [2.654, 7.92, 10.954], [1.466, 2.215, 10.023], [9.632, 8.49, 10.631], [6.706, 8.83, 6.334], [8.045, 3.649, 6.03], [3.603, 0.748, 13.342], [2.216, 4.117, 11.57], [3.29, 5.213, 5.992], [6.156, 8.648, 10.488], [9.563, 1.262, 14.605], [4.916, 6.657, 9.245], [10.097, 2.816, 14.62], [5.679, 4.072, 9.135], [8.644, 3.574, 14.69], [7.871, 7.711, 12.98], [1.117, 7.121, 7.043], [4.777, 3.537, 16.215], [1.428, 1.684, 5.449], [7.371, 4.934, 5.202], [9.78, 4.975, 8.295], [2.709, 2.653, 10.995], [6.162, 5.963, 5.691], [6.855, 2.518, 6.054], [9.676, 9.382, 6.597], [8.59, 4.231, 7.47], [10.389, 1.69, 6.017], [5.274, 8.285, 9.18], [3.717, 4.89, 7.523], [0.492, 8.458, 6.352], [3.27, 8.288, 12.426], [9.094, 5.176, 9.765], [5.541, 2.483, 9.41], [1.07, 4.492, 12.689], [3.519, 9.069, 23.826], [2.025, 9.219, 15.25], [10.171, 2.897, 19.893], [2.627, 7.454, 15.963], [1.77, 2.668, 23.396], [1.771, 7.917, 23.394], [9.396, 6.939, 17.206], [7.022, 6.628, 23.762], [3.32, 5.02, 20.198], [3.519, 5.253, 22.295], [5.27, 7.916, 23.394], [2.115, 8.607, 19.38], [6.932, 5.091, 20.135], [4.54, 1.928, 16.62], [5.773, 9.445, 17.539], [0.024, 0.004, 22.295], [7.163, 10.061, 14.789], [2.529, 0.649, 14.545], [0.018, 3.819, 23.819], [5.269, 9.384, 22.006], [1.201, 10.256, 18.801], [1.588, 3.314, 19.837], [7.232, 8.606, 18.826], [8.971, 10.327, 15.95], [5.113, 5.438, 19.229], [1.814, 4.013, 18.07], [0.021, 6.63, 23.762], [3.521, 1.379, 23.768], [1.771, 4.133, 22.004], [5.588, 0.218, 16.032], [4.547, 7.711, 16.849], [8.772, 9.388, 22.002], [1.772, 1.406, 21.814], [8.773, 6.658, 21.808], [8.77, 2.666, 23.389], [0.021, 9.071, 23.82], [8.848, 4.672, 19.597], [7.017, 3.817, 23.815], [5.267, 1.405, 21.808], [7.021, 1.378, 23.759], [8.832, 1.257, 19.57], [1.925, 6.635, 19.438], [5.27, 6.656, 21.81], [4.632, 7.524, 12.856], [5.268, 2.667, 23.389], [8.77, 4.136, 22.001], [8.776, 1.408, 21.806], [0.02, 5.252, 22.294], [1.773, 6.655, 21.811], [7.02, 0.001, 22.293], [10.376, 0.043, 20.225], [3.52, 3.82, 23.822], [8.935, 5.012, 17.635], [7.019, 5.253, 22.294], [3.52, 0.002, 22.3], [0.318, 5.306, 20.136], [2.138, 1.51, 18.971], [10.384, 9.074, 15.129], [8.537, 7.108, 19.09], [5.115, 1.053, 13.926], [1.773, 9.381, 22.002], [8.772, 7.92, 23.39], [7.396, 10.315, 19.923], [3.52, 6.628, 23.766], [0.02, 1.378, 23.766], [5.268, 4.134, 22.0], [0.731, 6.798, 17.826], [7.021, 9.069, 23.819], [5.735, 7.255, 18.756], [5.7, 6.673, 15.807], [0.511, 3.196, 15.883], [8.328, 8.7, 17.088], [6.258, 6.026, 13.728], [9.902, 6.342, 15.378], [7.886, 7.184, 10.638], [0.497, 3.095, 13.297], [2.956, 1.793, 12.318], [2.214, 2.095, 16.684], [7.522, 5.158, 11.86], [4.168, 9.372, 15.562], [7.607, 3.552, 16.781], [7.901, 2.917, 18.889], [3.322, 4.005, 15.773], [9.669, 0.497, 17.811], [10.119, 7.368, 13.518], [5.98, 3.663, 15.122], [3.5, 6.38, 18.145], [1.62, 5.442, 16.071], [1.459, 5.58, 13.785], [6.349, 9.253, 12.714], [7.282, 1.906, 14.007]]}, "structure_after_r2SCAN": {"cell_angstrom": [10.5, 10.5, 29.0], "elements": "O O O O O O O O O Si O O Si Si O Si Si Si O O O O O O O Si O O O O O Si O O O O O O O O O O Si Si Si O Si O O O Si O O O Si Si O O Si Si Si O Si O Si Si O O Si O Si Si O Hf O O Hf Hf Hf O O Hf Hf O O O O Hf O O O O Hf Hf Hf Hf Hf O O O O Hf Hf O O O Hf O Hf O O O Hf Hf O O Hf O O Hf O Hf O O O Hf Hf O O O O O O Hf O O O O O O O O O O Ca O Ca O O Tb O O Tb O O O Tb O O Tb O Tb Tb", "tags": "0110111011010100010100100010011100100001110011011111110100010000010011112111221212211112112211111122211222221222112122222212122111112212221211111111111111111111111", "positions_angstrom": [[2.528, 2.356, 7.716], [1.233, 9.73, 9.555], [9.392, 0.623, 10.196], [9.384, 2.866, 5.444], [7.372, 1.348, 16.227], [10.207, 5.144, 11.997], [5.436, 4.132, 17.508], [5.701, 1.542, 8.102], [4.125, 2.431, 10.169], [2.407, 8.597, 9.479], [9.777, 0.232, 5.713], [1.646, 10.282, 16.82], [1.121, 2.605, 8.49], [8.214, 1.438, 10.919], [4.651, 5.591, 5.174], [5.046, 5.304, 8.328], [5.757, 1.38, 6.489], [10.069, 9.702, 9.69], [10.267, 6.33, 7.529], [8.913, 2.86, 11.387], [6.161, 8.542, 7.831], [0.676, 4.146, 8.334], [3.825, 9.816, 12.389], [8.3, 8.687, 6.162], [2.06, 7.514, 8.314], [2.782, 2.344, 6.098], [1.916, 8.296, 13.311], [6.246, 7.569, 5.388], [6.214, 5.723, 7.296], [7.63, 0.586, 12.161], [3.895, 9.152, 9.078], [8.864, 4.478, 11.284], [2.756, 3.814, 5.41], [6.211, 10.37, 6.014], [6.848, 1.987, 10.224], [10.495, 1.789, 7.649], [9.468, 9.701, 8.168], [2.093, 6.323, 6.005], [4.251, 1.66, 5.876], [2.646, 7.863, 10.908], [1.467, 2.204, 10.019], [9.662, 8.469, 10.61], [6.706, 8.83, 6.334], [8.045, 3.649, 6.03], [3.61, 0.687, 13.284], [2.261, 4.111, 11.535], [3.29, 5.213, 5.992], [6.173, 8.624, 10.469], [9.578, 1.196, 14.526], [4.908, 6.654, 9.24], [10.114, 2.747, 14.53], [5.681, 4.074, 9.134], [8.668, 3.516, 14.588], [7.863, 7.661, 12.914], [1.117, 7.121, 7.043], [4.782, 3.453, 16.12], [1.428, 1.684, 5.449], [7.371, 4.934, 5.202], [9.78, 4.975, 8.295], [2.725, 2.635, 10.975], [6.162, 5.963, 5.691], [6.855, 2.518, 6.054], [9.676, 9.382, 6.597], [8.59, 4.231, 7.47], [10.389, 1.69, 6.017], [5.277, 8.278, 9.175], [3.717, 4.89, 7.523], [0.492, 8.458, 6.352], [3.26, 8.233, 12.375], [9.095, 5.154, 9.759], [5.555, 2.483, 9.404], [1.092, 4.451, 12.643], [3.486, 8.884, 23.73], [2.039, 9.154, 15.196], [10.165, 2.744, 19.822], [2.61, 7.395, 15.918], [1.737, 2.483, 23.299], [1.738, 7.732, 23.297], [9.394, 6.846, 17.145], [6.989, 6.443, 23.666], [3.293, 4.859, 20.1], [3.486, 5.068, 22.199], [5.238, 7.732, 23.298], [2.115, 8.487, 19.313], [6.902, 4.94, 20.038], [4.556, 1.844, 16.526], [5.758, 9.35, 17.457], [-0.009, -0.181, 22.198], [7.178, 9.974, 14.738], [2.542, 0.582, 14.491], [-0.015, 3.634, 23.723], [5.236, 9.199, 21.91], [1.212, 10.144, 18.743], [1.58, 3.188, 19.757], [7.207, 8.498, 18.723], [8.976, 10.251, 15.879], [5.095, 5.325, 19.148], [1.801, 3.882, 17.986], [-0.012, 6.444, 23.666], [3.489, 1.194, 23.672], [1.738, 3.948, 21.908], [5.6, 0.131, 15.962], [4.537, 7.626, 16.775], [8.74, 9.203, 21.906], [1.74, 1.221, 21.718], [8.741, 6.474, 21.712], [8.737, 2.481, 23.292], [-0.012, 8.886, 23.723], [8.833, 4.532, 19.516], [6.985, 3.632, 23.719], [5.234, 1.22, 21.712], [6.989, 1.193, 23.663], [8.818, 1.13, 19.489], [1.914, 6.512, 19.37], [5.237, 6.471, 21.714], [4.62, 7.472, 12.801], [5.236, 2.482, 23.293], [8.737, 3.951, 21.904], [8.743, 1.223, 21.71], [-0.013, 5.068, 22.197], [1.74, 6.47, 21.714], [6.988, -0.184, 22.197], [10.342, -0.126, 20.128], [3.488, 3.635, 23.725], [8.987, 4.902, 17.568], [6.986, 5.068, 22.197], [3.488, -0.183, 22.203], [0.301, 5.155, 20.046], [2.148, 1.391, 18.914], [10.392, 9.016, 15.049], [8.486, 6.989, 18.997], [5.136, 0.939, 13.843], [1.74, 9.196, 21.906], [8.739, 7.734, 23.294], [7.376, 10.183, 19.842], [3.487, 6.443, 23.669], [-0.012, 1.193, 23.669], [5.235, 3.949, 21.903], [0.717, 6.699, 17.78], [6.988, 8.884, 23.723], [5.713, 7.14, 18.657], [5.694, 6.611, 15.723], [0.516, 3.124, 15.797], [8.337, 8.618, 17.013], [6.232, 5.953, 13.647], [9.901, 6.273, 15.318], [7.903, 7.165, 10.636], [0.529, 3.036, 13.216], [2.991, 1.779, 12.294], [2.215, 2.004, 16.625], [7.526, 5.111, 11.831], [4.191, 9.28, 15.449], [7.613, 3.492, 16.684], [7.911, 2.798, 18.786], [3.324, 3.918, 15.697], [9.676, 0.415, 17.726], [10.133, 7.326, 13.463], [5.973, 3.589, 15.016], [3.479, 6.266, 18.069], [1.62, 5.358, 16.028], [1.48, 5.533, 13.739], [6.322, 9.208, 12.704], [7.29, 1.856, 13.931]]}, "notes_on_the_results": {"known_limit": "Where our DFT code holds a lanthanide's 4f shell in the core, it uses pslibrary's PAW files with an added f projector. That projector was set by agreement with VASP, so a repeat in VASP isn't wholly independent. "}, "run_times": ["melt and quench of 2 cells with the learned potential PET-MAD, 64 runs (163 atoms): 2,043 to 5,479 s each on 4 vCPUs (AMD EPYC, Intel Xeon).", "r²SCAN relaxation in our DFT code, 127 runs (163 atoms): 131 to 1,026 s each on 16 vCPUs (AMD EPYC, Intel Xeon).", "HSE06 single point in our DFT code, 4 runs (163 atoms): 568 to 912 s each on 16 vCPUs (AMD EPYC, Intel Xeon)."]}